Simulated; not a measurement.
{"series": "Guests put into the same voids of amorphous W₅₀Si₂₀N₃₀, in which only the guest changes", "guest": "Ga", "host": "amorphous W₅₀Si₂₀N₃₀", "what": "One extra Ga atom, put in turn into each cell's roomiest void and the roomiest that lies 4.5 Å or more from that, and the lowest way that was found out of the place in which it comes to rest. That can be the site of a host atom, which it has pushed away. These are single hops, often uphill or with neighbours moving too, and not a path across the film.", "method": "Plane-wave PAW DFT in our DFT code, in neutral cells at the host's own lattice, with a Gaussian smearing of 0.1 eV and no vibrational terms. r²SCAN relaxed the atoms to about 0.025 eV/Å, and ran climbing-image elastic bands to 0.06, at the one k-point (¼, ¼, ¼) and without the program's default test that a top has only one unstable direction. Its energies are single points with a search for lower electronic states, on a shifted 2×2×2 mesh, with a smooth cutoff centred on 510 eV, and are extrapolated to no smearing. PBEsol and RPBE have the same structures, scaled to the host's volume in that functional, with no relaxation or search of their own, so a very low barrier can come out negative. They start from r²SCAN's state, or for a foreign guest from V to Ni afresh, with a moment on it.", "search": "The learned potential PET-MAD-S 1.6 let the guest fall, up to six times, to any lower state that it found within 2 Å or behind a barrier under 0.3 eV. It then pulled it in up to 16 directions until it rested in a well 2 Å or more away, and relaxed up to six of those paths. r²SCAN ran up to four of the lowest. From r²SCAN's start, another learned potential then made bands to up to 32 points around the guest, and r²SCAN ran up to three of the lowest. Where r²SCAN met a lower start, both searches proposed again from there, for up to six rounds in all. r²SCAN's lowest band from the last start that moves the guest 1.8 Å or more is given, with any that ends in a well preferred.", "definitions": "The solution energy is the cell's with the guest, less the host's and that of an atom of the guest's element. Where the host relaxed to a lower state once the guest was taken out, that state is the reference (host_settled_by_eV). The barrier is the path's top over its start, and the top over the element is the sum of those two. Any settling of the glass along the path counts in its top and end. Where the guest's resting place includes the chief moves of a still lower state, which the same cell reached once a guest was taken out in another run, that one is the reference (host_settled_in_another_run_by_eV). An element's reference is its crystal, relaxed in each functional: orthorhombic (α) Ga. A rate is (kT/h) exp(−barrier/kT), with that prefactor assumed, for a guest that is already at the start. It ignores the hop back, and so is no rate of diffusion. Neighbours lie within 0.45 Å of the sum of the two covalent radii. Charges and volumes are Bader's, and are null where the program warned of unstable basins at or beside the guest, and for Be, whose charges proved erratic. Moments are Hirshfeld's, and in a host that is otherwise no magnet a small one on the cell alone may be an artefact. atoms_near lists those within 3.6 Å of the guest, by their x, y and z from it in Å. band is at the one k-point, and gives each image's distance of the guest from its start in Å, and its energy in eV. Of the other bands, an unfinished one was usually stopped as too high, so its top is no saddle, and one to no well ends under 0.05 eV below its top. band's_warnings are the program's own codes. estimated_change_at_a_relaxed_volume_eV comes from the pressures and the bulk modulus, and isn't included in any value.", "lab_check": "This missed its check. It rests on three loose measurements of Cu's activation energy, with a mark of 25% on average. The last probably includes the energy of solution, and our mean top over the element is 58% under it. We found no value that we could use for amorphous Ta–N, Ta–Si–N, Ti–Si–N, W–N or a carbide. In 32 scored cases in metallic glasses the same barrier was on average 53% off, and too low in all. So these single hops' barriers and rates shouldn't be taken for those of long-range diffusion. No solution energy was checked.", "known_errors": "Sites differ, so in nitrides and carbides a case's mean solution energy has a standard error of about 0.24 eV (34% of its typical size), and its mean barrier one of 0.23 eV (18%). In other hosts those are 0.16 eV (26%) and 0.18 eV (16%). A missed path leaves a barrier too high, and a missed site leaves a solution energy too high and usually its barrier too low. A settling of the glass that no run exposed counts as binding, and leaves a solution energy too low. The later rounds of the search lowered the first round's top by over 0.1 eV in 161 of 791 voids. In 5% of hops the motion across the top is chiefly the host's, so the barrier of the guest's own step may differ. In 15 cases, a search twice as hard from another seed moved 90 solution energies by a mean of 0.24 eV (31% of their mean size): 22 down and 14 up by over 0.1 eV, and at worst by 2.0. It moved 88 barriers by a mean of 0.29 eV (22% of their mean size): 22 down and 24 up by over 0.1 eV, and at worst by 2.5. It moved those 15 cases' mean barriers by a mean of 0.16 eV (12% of their mean size). Going from the one k-point to the mesh moved 1309 barriers of voids and vacancies by a mean of 0.05 eV (5% of their mean size), and a 3×3×3 mesh then moved 16 voids' barriers by a mean of 0.02 eV (1% of their mean size). VASP's r²SCAN, on the same structures, differed from 23 barriers by a mean of 0.005 eV (0.5% of their mean size). The test of a top's order left 13 voids' barriers unchanged, 12 of them in metallic glasses. Three more, in trial cells of nitrides, gave no comparison, as the repeat found a lower start. No larger cell was tried.", "note": "These cells have only 0.4 to 0.9 N beside each Si, against 2.2 to 3.2 in our W–Si–N glasses with more N. So fast a quench may leave too few Si–N bonds, and the effect on these values is untested.", "the_host": {"cells": "3 periodic cells with no surface, chosen from four or five for a low energy and no strong Bragg peak, though so small a cell can be partly ordered or demixed. Learned potentials quenched them from the melt (NEP89, under 1 GPa, at about 8 and 30 K/ps; PET-MAD-S 1.6 at about 200 K/ps), with springs to keep hot anions from pairing. The learned PET-MAD-S 1.6 annealed each briefly and kept whichever of 340 or more local disturbances, swaps of unlike atoms among them, lowered it, and r²SCAN relaxed it to about zero stress. Such a glass can still settle further, and a deposited film can be more porous, less pure or crystalline.", "atoms_in_a_cell": {"N": 33, "Si": 22, "W": 55}, "in_r²SCAN_without_spin": {"density_g_cm3": 13.04, "one_cell's_rough_bulk_modulus_GPa": 250, "states_at_the_Fermi_level_per_eV_and_atom": 0.35, "mean_Bader_charges_e": {"N": -1.6, "Si": 0.22, "W": 0.87}}}, "over_the_voids": {"solution_energy_eV": {"count": 6, "mean": {"PBEsol": 0.41, "RPBE": 0.81}, "r²SCAN's_range": [-0.31], "r²SCAN's_standard_error": 0.34, "methods'_agreement_beyond_0.05_eV": {"on_each_member's_sign": {"agree": 5, "disagree": 1}, "on_each_pair's_order": {"agree": 13, "disagree": 2}}}, "barrier_eV": {"count": 6, "mean": {"PBEsol": 1.78, "RPBE": 1.57}, "r²SCAN's_standard_error": 0.39, "methods'_agreement_beyond_0.05_eV": {"on_each_member's_sign": {"agree": 6, "disagree": 0}, "on_each_pair's_order": {"agree": 14, "disagree": 0, "too_close_to_tell": 1}}}, "top_over_the_element_eV": {"count": 6, "mean": {"r²SCAN": 2.4, "PBEsol": 2.18, "RPBE": 2.38}, "r²SCAN's_range": [1.01], "r²SCAN's_standard_error": 0.39, "methods'_agreement_beyond_0.05_eV": {"on_each_member's_sign": {"agree": 6, "disagree": 0}, "on_each_pair's_order": {"agree": 14, "disagree": 0, "too_close_to_tell": 1}}}}, "voids": [{"cell": 1, "solution_energy_eV": {"r²SCAN": 1.01, "PBEsol": 0.29, "RPBE": 0.9}, "barrier_eV": {"r²SCAN": 1.58, "PBEsol": 1.79, "RPBE": 1.6}, "top_over_the_element_eV": {"PBEsol": 2.08, "RPBE": 2.5}, "end_over_start_eV": {"r²SCAN": 0.97, "PBEsol": 1.45, "RPBE": 1.03}, "log10_of_the_hop's_rate_per_s": {"100 °C": {"r²SCAN": -8.4, "PBEsol": -11.3, "RPBE": -8.7, "spread": 2.9}, "400 °C": {"r²SCAN": 1.3, "PBEsol": -0.3, "RPBE": 1.2, "spread": 1.6}}, "in_r²SCAN": {"start's_distance_from_the_void_Å": 0.7, "at_the_start": {"neighbours": {"Si": {"count": 3, "shortest_Å": 2.56, "mean_Å": 2.6}, "W": {"count": 6, "shortest_Å": 2.54, "mean_Å": 2.8}}, "charge_e": 0.07, "volume_Å³": 13.5, "moment_μB": 0.0}, "host_atoms_displaced_over_1_Å_at_the_start": {"Si": 1}, "rise_in_the_cell's_pressure_on_insertion_GPa": 1.0, "estimated_change_at_a_relaxed_volume_eV": {"solution_energy": -0.01, "barrier": -0.05}, "at_the_top": {"neighbours": {"Si": {"count": 1, "shortest_Å": 2.39, "mean_Å": 2.39}, "W": {"count": 5, "shortest_Å": 2.48, "mean_Å": 2.57}}, "charge_e": -0.05, "volume_Å³": 13.8, "moment_μB": 0.0, "atoms_near": "Si 0.85 1.80 -1.32; N 1.95 -0.59 1.38; W -0.27 -2.39 -0.63; W -1.07 2.02 1.17; W -2.52 -0.56 0.19; W 0.45 0.20 2.55; W -0.15 0.07 -2.60; N 1.69 -2.01 -1.31; Si 1.71 2.27 0.80; N -2.90 1.03 1.41; Si -1.84 -1.65 -2.42; W 2.94 -1.94 0.25; W -1.83 -2.36 1.91; N -0.72 -1.38 3.21"}, "moving_most_across_the_top": "Si, 2.4 Å from the guest", "at_the_end": {"neighbours": {"Si": {"count": 1, "shortest_Å": 2.36, "mean_Å": 2.36}, "W": {"count": 7, "shortest_Å": 2.53, "mean_Å": 2.72}}, "charge_e": -0.18, "volume_Å³": 14.2, "moment_μB": 0.0}, "jump_Å": 2.29, "neighbours_left_behind": 6, "other_atoms_that_moved_over_1_Å": ["Si 2.2", "N 1.1"], "band": [[0.0, 0.0], [0.0, 0.0], [0.3, 0.21], [0.8, 0.38], [1.2, 0.73], [1.3, 1.14], [1.5, 1.36], [1.5, 1.58], [1.6, 1.42], [1.9, 1.19], [2.3, 1.0]], "band's_warnings": ["neb_end_point"], "other_bands'_tops_eV": ["1.79 (unfinished)", "2.33 (unfinished)", "2.69 (unfinished)", "2.84 (unfinished)"], "moved_with_spin": false, "rise_in_the_cell's_pressure_from_start_to_top_GPa": 1.08}}, {"cell": 1, "doubts": ["Some of these results are doubtful; see the notes after them."], "solution_energy_eV": {"r²SCAN": 0.55, "PBEsol": 0.4, "RPBE": 0.83}, "barrier_eV": {"r²SCAN": 0.99, "PBEsol": 0.69, "RPBE": 0.59}, "top_over_the_element_eV": {"r²SCAN": 1.54, "PBEsol": 1.09, "RPBE": 1.43}, "end_over_start_eV": {"r²SCAN": 0.47, "PBEsol": 0.61, "RPBE": 0.32}, "log10_of_the_hop's_rate_per_s": {"100 °C": {"r²SCAN": -0.5, "PBEsol": 3.6, "RPBE": 4.9, "spread": 5.4}, "400 °C": {"r²SCAN": 5.7, "PBEsol": 8.0, "RPBE": 8.7, "spread": 3.0}}, "host_settled_by_eV": {"r²SCAN": 0.62}, "in_r²SCAN": {"start's_distance_from_the_void_Å": 0.2, "at_the_start": {"neighbours": {"N": {"count": 3, "shortest_Å": 2.05, "mean_Å": 2.06}, "Si": {"count": 2, "shortest_Å": 2.51, "mean_Å": 2.57}, "W": {"count": 4, "shortest_Å": 2.53, "mean_Å": 2.7}}, "charge_e": 0.95, "volume_Å³": 10.3, "moment_μB": 0.0, "atoms_near": "N 1.99 0.50 0.15; N 0.72 -1.91 0.26; N -0.29 1.92 -0.70; Si -1.88 -1.20 -1.16; W -1.19 -1.72 1.42; Si -0.11 0.65 2.54; W 1.08 2.24 0.91; W -0.74 0.80 -2.41; W 2.60 -1.36 -0.49; N -2.69 -0.27 1.44; Si -1.72 2.61 0.15; Si 1.73 -0.21 -2.78; W -0.08 -3.52 -0.52"}, "host_atoms_displaced_over_1_Å_at_the_start": {"N": 1}, "rise_in_the_cell's_pressure_on_insertion_GPa": 1.32, "estimated_change_at_a_relaxed_volume_eV": {"solution_energy": -0.02, "barrier": -0.03}, "at_the_top": {"neighbours": {"N": {"count": 1, "shortest_Å": 2.25, "mean_Å": 2.25}, "Si": {"count": 1, "shortest_Å": 2.46, "mean_Å": 2.46}, "W": {"count": 7, "shortest_Å": 2.54, "mean_Å": 2.86}}, "charge_e": 0.31, "volume_Å³": 13.6, "moment_μB": 0.0, "atoms_near": "N 1.39 0.56 -1.68; N 0.07 -1.79 -1.62; Si -0.80 2.04 1.12; W 1.28 -1.15 1.87; W -1.86 -1.68 -0.50; W 0.49 2.30 -1.04; W 2.72 0.60 -0.12; W 0.92 -2.95 -0.16; N -2.34 1.28 1.67; W 1.35 1.61 2.38; N -3.23 -0.14 -0.40; N -0.94 1.93 -2.46; W 1.94 -1.29 -2.29; Si -0.67 -0.23 3.25; Si -1.22 -2.66 1.75"}, "moving_most_across_the_top": "W, 2.5 Å from the guest", "at_the_end": {"neighbours": {"Si": {"count": 1, "shortest_Å": 2.41, "mean_Å": 2.41}, "W": {"count": 6, "shortest_Å": 2.69, "mean_Å": 2.76}}, "charge_e": -0.04, "volume_Å³": 15.3, "moment_μB": 0.0}, "jump_Å": 2.55, "neighbours_left_behind": 6, "other_atoms_that_moved_over_1_Å": ["W 1.6", "Si 1.2"], "band": [[0.0, 0.0], [0.4, 0.41], [1.1, 0.96], [1.6, 0.99], [1.9, 1.03], [2.2, 0.89], [2.2, 0.26], [2.4, 0.49], [2.5, 0.51]], "band's_warnings": ["neb_end_point"], "other_bands'_tops_eV": ["1.27", "1.27", "1.65 (unfinished)", "1.82 (unfinished)"], "moved_with_spin": false, "rise_in_the_cell's_pressure_from_start_to_top_GPa": 0.6}, "notes_on_the_results": {"doubts": ["The host settled by 0.6 eV around this guest, so its cell is no longer quite the one that other guests met."]}}, {"cell": 2, "solution_energy_eV": {"r²SCAN": -0.31, "PBEsol": -0.61, "RPBE": -0.14}, "barrier_eV": {"r²SCAN": 1.33, "PBEsol": 1.58, "RPBE": 1.32}, "top_over_the_element_eV": {"r²SCAN": 1.01, "PBEsol": 0.96, "RPBE": 1.18}, "end_over_start_eV": {"r²SCAN": 0.93, "PBEsol": 1.12, "RPBE": 0.97}, "log10_of_the_hop's_rate_per_s": {"100 °C": {"r²SCAN": -5.0, "PBEsol": -8.4, "RPBE": -5.0, "spread": 3.4}, "400 °C": {"r²SCAN": 3.2, "PBEsol": 1.3, "RPBE": 3.3, "spread": 2.0}}, "in_r²SCAN": {"start's_distance_from_the_void_Å": 2.4, "at_the_start": {"neighbours": {"N": {"count": 1, "shortest_Å": 2.25, "mean_Å": 2.25}, "Si": {"count": 2, "shortest_Å": 2.5, "mean_Å": 2.58}, "W": {"count": 7, "shortest_Å": 2.62, "mean_Å": 2.77}}, "charge_e": 0.12, "volume_Å³": 13.3, "moment_μB": 0.0}, "host_atoms_displaced_over_1_Å_at_the_start": {"N": 1, "Si": 1}, "rise_in_the_cell's_pressure_on_insertion_GPa": 0.55, "estimated_change_at_a_relaxed_volume_eV": {"solution_energy": -0.01, "barrier": -0.05}, "at_the_top": {"neighbours": {"Si": {"count": 2, "shortest_Å": 2.37, "mean_Å": 2.37}, "W": {"count": 3, "shortest_Å": 2.52, "mean_Å": 2.63}}, "charge_e": -0.05, "volume_Å³": 16.4, "moment_μB": 0.0}, "moving_most_across_the_top": "the guest", "at_the_end": {"neighbours": {"Si": {"count": 2, "shortest_Å": 2.36, "mean_Å": 2.39}, "W": {"count": 6, "shortest_Å": 2.66, "mean_Å": 2.77}}, "charge_e": -0.06, "volume_Å³": 14.5, "moment_μB": 0.0}, "jump_Å": 2.22, "neighbours_left_behind": 5, "other_atoms_that_moved_over_1_Å": ["Si 2.0", "Si 1.6"], "band": [[0.0, 0.0], [0.0, 0.06], [0.1, 0.3], [0.2, 0.97], [0.2, 0.96], [0.2, 0.64], [0.3, 0.64], [0.8, 1.12], [1.2, 1.31], [1.7, 1.15], [2.2, 0.96]], "other_bands'_tops_eV": ["1.54", "1.55 (unfinished)", "2.46 (unfinished)", "2.54 (unfinished)"], "moved_with_spin": false, "rise_in_the_cell's_pressure_from_start_to_top_GPa": 1.15}}, {"cell": 2, "took_the_site_of_a_host_atom": "Si", "solution_energy_eV": {"r²SCAN": 0.22, "PBEsol": -0.17, "RPBE": 0.22}, "barrier_eV": {"r²SCAN": 2.78, "PBEsol": 3.2, "RPBE": 2.81}, "top_over_the_element_eV": {"r²SCAN": 3.0, "PBEsol": 3.03, "RPBE": 3.03}, "end_over_start_eV": {"r²SCAN": 1.96, "PBEsol": 2.32, "RPBE": 2.04}, "log10_of_the_hop's_rate_per_s": {"100 °C": {"r²SCAN": -24.7, "PBEsol": -30.4, "RPBE": -25.1, "spread": 5.7}, "400 °C": {"r²SCAN": -7.7, "PBEsol": -10.8, "RPBE": -7.9, "spread": 3.1}}, "host_settled_in_another_run_by_eV": {"r²SCAN": 0.3}, "in_r²SCAN": {"start's_distance_from_the_void_Å": 2.0, "at_the_start": {"neighbours": {"W": {"count": 7, "shortest_Å": 2.53, "mean_Å": 2.77}}, "charge_e": -0.03, "volume_Å³": 15.5, "moment_μB": 0.0}, "host_atoms_displaced_over_1_Å_at_the_start": {"N": 1, "Si": 1, "W": 1}, "rise_in_the_cell's_pressure_on_insertion_GPa": 1.24, "estimated_change_at_a_relaxed_volume_eV": {"solution_energy": -0.04, "barrier": -0.09}, "at_the_top": {"neighbours": {"N": {"count": 2, "shortest_Å": 1.85, "mean_Å": 1.89}, "W": {"count": 4, "shortest_Å": 2.47, "mean_Å": 2.68}}, "charge_e": 0.81, "volume_Å³": 12.1, "moment_μB": 0.0}, "moving_most_across_the_top": "the guest", "at_the_end": {"neighbours": {"N": {"count": 2, "shortest_Å": 1.99, "mean_Å": 2.0}, "Si": {"count": 1, "shortest_Å": 2.72, "mean_Å": 2.72}, "W": {"count": 6, "shortest_Å": 2.48, "mean_Å": 2.81}}, "charge_e": 0.76, "volume_Å³": 11.0, "moment_μB": 0.0}, "jump_Å": 3.48, "neighbours_left_behind": 5, "other_atoms_that_moved_over_1_Å": [], "band": [[0.0, 0.0], [0.4, 0.31], [1.0, 1.1], [1.7, 2.18], [2.4, 2.78], [2.8, 2.59], [3.3, 2.15], [3.5, 2.02]], "other_bands'_tops_eV": ["2.78", "2.37 (to no well)", "3.13 (unfinished)", "3.13 (unfinished)", "3.29 (unfinished)"], "moved_with_spin": false, "rise_in_the_cell's_pressure_from_start_to_top_GPa": 1.15}}, {"cell": 3, "doubts": ["Some of these results are doubtful; see the notes after them."], "barrier_eV": {"PBEsol": 0.37, "RPBE": 0.51}, "end_over_start_eV": {"r²SCAN": 0.16, "PBEsol": 0.13, "RPBE": 0.31}, "log10_of_the_hop's_rate_per_s": {"100 °C": {"r²SCAN": 6.7, "PBEsol": 7.9, "RPBE": 6.1, "spread": 1.8}, "400 °C": {"r²SCAN": 9.7, "PBEsol": 10.4, "RPBE": 9.4, "spread": 1.0}}, "in_r²SCAN": {"start's_distance_from_the_void_Å": 0.4, "at_the_start": {"neighbours": {"Si": {"count": 3, "shortest_Å": 2.34, "mean_Å": 2.47}, "W": {"count": 6, "shortest_Å": 2.47, "mean_Å": 2.75}}, "charge_e": 0.14, "volume_Å³": 12.3, "moment_μB": 0.0}, "host_atoms_displaced_over_1_Å_at_the_start": {}, "rise_in_the_cell's_pressure_on_insertion_GPa": 1.71, "estimated_change_at_a_relaxed_volume_eV": {"solution_energy": -0.07, "barrier": 0.05}, "at_the_top": {"neighbours": {"N": {"count": 3, "shortest_Å": 1.97, "mean_Å": 2.14}, "Si": {"count": 1, "shortest_Å": 2.61, "mean_Å": 2.61}, "W": {"count": 6, "shortest_Å": 2.51, "mean_Å": 2.83}}, "charge_e": 0.94, "volume_Å³": 10.3, "moment_μB": 0.0}, "moving_most_across_the_top": "W, 2.5 Å from the guest", "at_the_end": {"neighbours": {"N": {"count": 4, "shortest_Å": 1.96, "mean_Å": 2.2}, "Si": {"count": 2, "shortest_Å": 2.58, "mean_Å": 2.61}, "W": {"count": 5, "shortest_Å": 2.49, "mean_Å": 2.76}}, "charge_e": 0.97, "volume_Å³": 9.7, "moment_μB": 0.0}, "jump_Å": 1.92, "neighbours_left_behind": 5, "other_atoms_that_moved_over_1_Å": [], "band": [[0.0, 0.0], [0.7, 0.4], [1.5, -0.08], [1.5, -0.34], [1.5, -0.46], [1.6, 0.4], [1.9, 0.18]], "band's_warnings": ["neb_end_point"], "other_bands'_tops_eV": ["0.46", "0.56", "1.00 (unfinished)", "1.20 (unfinished)", "1.56 (unfinished)"], "moved_with_spin": false, "rise_in_the_cell's_pressure_from_start_to_top_GPa": -1.0}, "notes_on_the_results": {"doubts": ["Between its ends the band dips 0.5 eV below both, so the barrier isn't that of leaving the lowest state on the way."]}}, {"cell": 3, "solution_energy_eV": {"r²SCAN": 0.83, "PBEsol": 0.75, "RPBE": 0.93}, "barrier_eV": {"PBEsol": 3.02, "RPBE": 2.61}, "top_over_the_element_eV": {"PBEsol": 3.77, "RPBE": 3.54}, "end_over_start_eV": {"PBEsol": 2.25, "RPBE": 1.98}, "log10_of_the_hop's_rate_per_s": {"100 °C": {"r²SCAN": -25.2, "PBEsol": -27.9, "RPBE": -22.4, "spread": 5.5}, "400 °C": {"r²SCAN": -8.0, "PBEsol": -9.5, "RPBE": -6.4, "spread": 3.1}}, "host_settled_in_another_run_by_eV": {"r²SCAN": 0.15}, "in_r²SCAN": {"start's_distance_from_the_void_Å": 0.1, "at_the_start": {"neighbours": {"Si": {"count": 2, "shortest_Å": 2.39, "mean_Å": 2.5}, "W": {"count": 7, "shortest_Å": 2.52, "mean_Å": 2.63}}, "charge_e": -0.44, "volume_Å³": 13.5, "moment_μB": 0.0}, "host_atoms_displaced_over_1_Å_at_the_start": {"N": 2}, "rise_in_the_cell's_pressure_on_insertion_GPa": 2.72, "estimated_change_at_a_relaxed_volume_eV": {"solution_energy": -0.11, "barrier": -0.18}, "at_the_top": {"neighbours": {"Si": {"count": 1, "shortest_Å": 2.25, "mean_Å": 2.25}, "W": {"count": 7, "shortest_Å": 2.35, "mean_Å": 2.75}}, "charge_e": -0.21, "volume_Å³": 13.7, "moment_μB": 0.0}, "moving_most_across_the_top": "the guest", "at_the_end": {"neighbours": {"Si": {"count": 1, "shortest_Å": 2.25, "mean_Å": 2.25}, "W": {"count": 8, "shortest_Å": 2.5, "mean_Å": 2.67}}, "charge_e": -0.16, "volume_Å³": 12.6, "moment_μB": 0.0}, "jump_Å": 3.04, "neighbours_left_behind": 6, "other_atoms_that_moved_over_1_Å": [], "band": [[0.0, 0.0], [0.0, 0.37], [0.1, 0.97], [0.1, 0.92], [0.3, 1.03], [0.7, 1.41], [1.0, 1.87], [1.5, 2.36], [2.1, 2.72], [2.6, 2.36], [3.0, 2.04]], "other_bands'_tops_eV": ["2.78", "2.80", "2.81", "2.81 (unfinished)", "4.75 (unfinished)"], "moved_with_spin": false, "rise_in_the_cell's_pressure_from_start_to_top_GPa": 1.58}}], "run_times": ["a search for paths on the learned potential PET-MAD-S 1.6 (111 atoms): 9,154 s on 16 vCPUs (AMD EPYC).", "r²SCAN relaxations and elastic bands in our DFT code, for a guest in a void, 20 runs (111 atoms): 38 to 109 s each on one H100.", "searches for saddles and their ends with a learned potential, and not DFT, 10 runs (111 atoms): 34 to 110 s each on one shared H100.", "searches for lower electronic states, and single points in r²SCAN, PBEsol and RPBE, in our DFT code, 7 runs (110 to 111 atoms): 43 to 90 s each on one H100.", "a search for paths on the learned potential PET-MAD-S 1.6, 4 runs (111 atoms): 1,483 to 2,436 s each on 4 vCPUs (AMD EPYC).", "r²SCAN relaxation of an element's crystal in our DFT code (4 atoms): 23 s on 8 vCPUs (AMD EPYC).", "PBEsol relaxation of an element's crystal in our DFT code (4 atoms): 18 s on 8 vCPUs (AMD EPYC).", "RPBE relaxation of an element's crystal in our DFT code (4 atoms): 18 s on 8 vCPUs (AMD EPYC).", "searches for lower electronic states, and single points in r²SCAN, PBEsol and RPBE, in our DFT code, 3 runs (110 atoms): 29 to 40 s each on one H200."]}